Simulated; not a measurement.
{"formula": "Ca2MnSbO6", "space_group": "P2_1/m", "property": "lattice thermal conductivity", "of": {"temperature_K": 600}, "method": {"name": "the phonons' Boltzmann equation with three-phonon, four-phonon and isotope scattering but none by spins, and wave-like tunnelling between branches, on forces from r²SCAN+U", "program": "The DFT code, phono3py 4.13 and FourPhonon 1.3, with our own scripts for the force constants", "known_error": "In our test of r²SCAN near 300 K on 7 crystals with such strongly damped phonons, it was typically a factor of 1.4 from the measured value, and mostly too low. None of those was a metal or a magnet, or held hydrogen."}, "notes": ["The crystal is taken as perfectly ordered, and any mixing of its elements on one kind of site, as in a solid solution, would usually lower the conductivity, and greatly if their masses differ widely.", "The conductivity is a mean over directions, for the perfect lattice as it is at 0 K, whether or not that survives to this temperature.", "The force constants were fitted to the forces in 36 randomly displaced supercells, with Born charges found by perturbation theory with PBEsol+U, on the crystal as relaxed in that, with a U of 3.9 eV on Mn.", "The forces are those of the antiferromagnetic state that was calculated, at 0 K. Heat that the spins carry is left out, and so is their scattering of phonons. That scattering would lower the lattice's part, above all where the spins are disordered. In our test at 300 K, MnF₂, MnO and MnTe, and NiO and Fe₂O₃ with a U, came out at 0.7 to 1.4 times their measured conductivities, but Cr₂O₃ at 3.4 times.", "The strongest bonds set the cubic forces' share, which says little of a loosely held atom.", "The carriers' medians are weighted by the heat that each mode carries, and that of the free path needn't be the product of the other two. These medians follow whichever modes still carry the heat, so more scattering can raise them.", "Branches are counted from the lowest at each wavevector.", "The phonons' mesh has 405 wavevectors, and a listed mode's share of the heat is that of all its equivalent wavevectors together. The modes nearest Γ also stand for the longer waves that the mesh misses, so their shares, and those of the lowest frequencies, depend on the mesh. The four-phonon rates are sampled at random, so the lifetime and share of a mode that is scattered mostly that way can be far off.", "Tunnelling between branches is in the conductivity, and is left out of the shares of the heat and of the medians.", "The grains' walls are taken to scatter every phonon. The values by axis within one grain have the bulk crystal's tunnelling.", "An element's sites are numbered in the order in which the structure lists them.", "The heat capacity and the diffusivity too are the vibrations' alone.", "Wavevectors q are in the reciprocal axes of the conventional cell.", "The values leave out spin–orbit coupling.", "The remaining notes are on the crystal's structure and ground state.", "A real form can lie above another if it is made at high pressure or temperature. DFT can also misrank two forms, as r²SCAN puts rutile above anatase, and hcp Co above bcc.", "In our tests on oxides, the gap in r²SCAN with a U missed measured ones by 0.5 eV on average, and was about as often too wide as too narrow.", "r²SCAN+U can choose the wrong magnetic order, or give one to a crystal that really has none."], "caution": "Some of these results are doubtful; see the notes after them.", "values": {"conductivity_W_per_m_K": 2.7, "conductivity_by_axis_W_per_m_K": {"a": 2.4, "b": 3.1, "c": 2.4}, "principal_conductivities_W_per_m_K": [2.1, 2.8, 3.1], "isotopically_pure_conductivity_W_per_m_K": 2.7, "conductivity_in_100_nm_grains_W_per_m_K": 2.3, "conductivity_by_axis_within_one_100_nm_grain_W_per_m_K": {"a": 2.1, "b": 2.8, "c": 2.1}, "frequency_below_which_heat_is_carried_in_100_nm_grains_cm-1": {"50%": 84, "90%": 403}, "percent_of_heat_by_the_lowest_three_branches_in_100_nm_grains": 60, "lattice_thermal_diffusivity_mm2_per_s": 0.81, "isochoric_heat_capacity_MJ_per_m3_K": 3.28, "heat_carriers": {"median_free_path_nm": 12, "median_speed_km_per_s": 3.7, "median_lifetime_ps": 2.6, "percent_of_heat_capacity_that_carries_half_the_heat": 0.48}, "frequency_below_which_heat_is_carried_cm-1": {"50%": 74, "90%": 352}, "percent_of_heat_by_frequency_cm-1": {"0 to 100": 65, "100 to 200": 15, "200 to 300": 7, "300 to 400": 4, "400 to 500": 3, "500 to 600": 2, "over 600": 3}, "percent_of_heat_by_branch": {"1": 19, "2": 26, "3": 21, "4": 2, "5": 1, "6": 1, "7 to 60": 29}, "modes_that_carry_the_most_heat": [{"branch": 3, "at": "q = (0, 0, 1/9)", "equivalent_wavevectors": 2, "frequency_cm-1": 49, "speed_km_per_s": 7.3, "lifetime_ps": 10, "percent_of_heat": 4.1}, {"branch": 3, "at": "q = (1/9, 0, 0)", "equivalent_wavevectors": 2, "frequency_cm-1": 48, "speed_km_per_s": 7.0, "lifetime_ps": 10, "percent_of_heat": 4.0}, {"branch": 3, "at": "q = (0, 1/5, 0)", "equivalent_wavevectors": 2, "frequency_cm-1": 67, "speed_km_per_s": 7.5, "lifetime_ps": 5.2, "percent_of_heat": 3.2}, {"branch": 2, "at": "q = (1/9, 0, 0)", "equivalent_wavevectors": 2, "frequency_cm-1": 27, "speed_km_per_s": 4.0, "lifetime_ps": 23, "percent_of_heat": 2.7}, {"branch": 3, "at": "q = (0, 1/5, 1/9)", "equivalent_wavevectors": 4, "frequency_cm-1": 84, "speed_km_per_s": 7.3, "lifetime_ps": 3.0, "percent_of_heat": 2.6}, {"branch": 2, "at": "q = (1/9, 1/5, 0)", "equivalent_wavevectors": 4, "frequency_cm-1": 47, "speed_km_per_s": 4.2, "lifetime_ps": 8.0, "percent_of_heat": 2.3}, {"branch": 2, "at": "q = (0, 0, 1/9)", "equivalent_wavevectors": 2, "frequency_cm-1": 30, "speed_km_per_s": 4.4, "lifetime_ps": 14, "percent_of_heat": 2.1}, {"branch": 2, "at": "q = (0, 1/5, 0)", "equivalent_wavevectors": 2, "frequency_cm-1": 39, "speed_km_per_s": 4.4, "lifetime_ps": 9.4, "percent_of_heat": 2.0}], "heat_capacity_weighted_anharmonic_linewidth_percent_of_frequency": 5.2, "cubic_forces_at_classical_thermal_displacements_percent_of_harmonic": 21, "four_phonon_percent_of_heat_carrying_phonons_scattering": 22, "tunnelling_percent_of_conductivity": 32}, "structure": {"cell": {"a": 5.525, "b": 7.615, "c": 5.613, "beta": 93.96}, "sites": [["Ca", "2e", 0.0205, 0.25, 0.56], ["Ca", "2e", 0.5081, 0.25, 0.0388], ["Mn", "2a", 0, 0, 0], ["Sb", "2d", 0.5, 0, 0.5], ["O", "2e", 0.6018, 0.25, 0.4625], ["O", "2e", 0.9194, 0.25, 0.9653], ["O", "4f", 0.1977, 0.0473, 0.2966], ["O", "4f", 0.32, 0.0497, 0.7787]], "relaxed_in": "r²SCAN+U (U = 1.7 eV on Mn)", "starting_structure": "a calculated one from the Materials Project"}, "ground_state": {"method": "r²SCAN+U", "program": "dft", "energy_above_hull_meV_per_atom": 14, "magnetic_order": "antiferromagnetic"}, "notes_on_the_results": {"notes": ["The direction of the lowest principal value lies 41° from c.", "The conductivity would be 25% higher without four-phonon scattering, and unchanged in the relaxation-time approximation.", "Our own correction for the longest sound waves, which phono3py's mesh samples poorly, gives 11% of the conductivity.", "Tunnelling isn't calculated again for the mean values without four-phonon scattering, with one isotope of each element and in grains, but is held at 0.84 W/(m K).", "By the fitted force constants, the lowest optical mode at Γ is 105 cm⁻¹, moving the atoms mostly along a, with 45% of its kinetic energy on Ca (41% on Ca2), 21% on Mn, 17% on O and 16% on Sb; and the lowest mode of the waves that double the cell, at q = (0, 0, 1/2), is 76 cm⁻¹, moving the atoms mostly along a, with 49% of its kinetic energy on Sb, 30% on O (14% on O3) and 21% on Ca (18% on Ca1).", "At 600 K its phonons are strongly damped. Heat then also shifts their frequencies, which is left out, and can change the value by a third or more.", "A separate calculation of its harmonic spectrum, by frozen waves, found no imaginary mode at its own wavevectors.", "The remaining notes are on the crystal's structure and ground state.", "Another structure of this formula, one from the Materials Project in space group P-1, lies 13 meV per atom below the crystal."]}, "run_times": {"this_property": ["Drawing of randomly displaced supercells: 3 s on 4 vCPUs (AMD EPYC).", "r²SCAN+U single point, 40 runs (spin-polarised): from 70 s (120 atoms, 6 k-points) to 8.7 min (200 atoms, 12 k-points) on 16 vCPUs (AMD EPYC), summing to 2.0 h.", "PBEsol+U single point, 4 runs (40 atoms, spin-polarised): from 12 s (24 k-points) to 33 s (90 k-points) on 16 vCPUs, summing to 96 s.", "PBEsol+U search for the lowest filling of the orbitals (40 atoms, 6 k-points, spin-polarised, light settings): 22 s on 4 vCPUs (AMD EPYC).", "PBEsol+U relaxation (40 atoms, 40 k-points, spin-polarised, 6 steps): 27 s on 16 vCPUs (AMD EPYC).", "PBEsol+U single point with band energies, 2 runs (40 atoms, 90 k-points, spin-polarised): 32 s (bands at 15 k-points) and 82 s (bands at 88 k-points) on 16 vCPUs (AMD EPYC).", "PBEsol+U DFPT permittivity and Born charges with their ground state (40 atoms, 48 k-points, 192-point k-mesh for the field's response in a reduced basis, spin-polarised): 13 min on 32 vCPUs (AMD EPYC).", "phono3py and FourPhonon, phonon Boltzmann transport with three-phonon scattering and randomly sampled four-phonon processes, after a fit of force constants to given forces (20 atoms, 405 three-phonon q-points): 11 min on 16 vCPUs (Intel Xeon).", "Together these used 43 vCPU-hours."]}}